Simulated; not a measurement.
{"series": "AlN with 8 Ca on cation sites and 8 Zr on cation sites, in a cell of 48 formula units, as a film", "what_changes": "the strain", "about": "These values are gathered from the members' own records, and the series may have further members that aren't given here. A pair of members is compared in the methods that have both. The methods disagree on it if two put it in opposite orders, each by more than any stated margin, and it's otherwise too close to tell if one is within that margin. Signs are counted likewise. A percentage is null where the mean size is within the margin. Agreement between methods doesn't show that they're right.", "quantities": [{"quantity": "the wurtzite phase's gap, in eV", "methods_and_checks": ["DFT, from structures that the learned potential PET-MAD proposed. Each semilocal functional has its own relaxations, and any other method is a single point on those of r²SCAN+rVV10. A film is a bulk cell, strained from its own composition's stress-free wurtzite phase. The gap counts a defect's level. The nearest checks against measurements follow. The HSE06 gap, against AlScN, AlBN, AlYN and ZnMgO films: 12% off on 13 values (mark 10%); the changes are 39% off; 7 of 8 go the right way. This missed our marks."], "members": [{"member": "-3%", "r²SCAN+rVV10": 1.96, "r²SCAN": 1.97, "PBEsol": 1.63, "LDA": 1.6, "HSE06": 2.71}, {"member": "-2%", "r²SCAN+rVV10": 1.95, "r²SCAN": 1.96, "PBEsol": 1.62, "LDA": 1.58, "HSE06": 2.7}, {"member": "-1%", "r²SCAN+rVV10": 1.93, "r²SCAN": 1.95, "PBEsol": 1.6, "LDA": 1.56, "HSE06": 2.69}, {"member": "0%", "r²SCAN+rVV10": 1.91, "r²SCAN": 1.93, "PBEsol": 1.58, "LDA": 1.53, "HSE06": 2.67}, {"member": "1%", "r²SCAN+rVV10": 1.87, "r²SCAN": 1.9, "PBEsol": 1.54, "LDA": 1.48, "HSE06": 2.63}, {"member": "2%", "r²SCAN+rVV10": 1.82, "r²SCAN": 1.85, "PBEsol": 1.48, "LDA": 1.42, "HSE06": 2.59}, {"member": "3%", "r²SCAN+rVV10": 1.77, "r²SCAN": 1.8, "PBEsol": 1.42, "LDA": 1.34, "HSE06": 2.53}], "agreement": {"margin": 0.03, "all methods": {"on_each_member's_sign": {"agree": 7, "disagree": 0}, "on_each_pair's_order": {"agree": 15, "disagree": 0, "too_close_to_tell": 6}}, "r²SCAN against r²SCAN+rVV10": {"on_each_member's_sign": {"agree": 7, "disagree": 0}, "on_each_pair's_order": {"agree": 15, "disagree": 0, "too_close_to_tell": 6}, "mean_difference": 0.0214, "mean_absolute_difference_as_percent_of_the_mean_size": 1.1, "mean_absolute_difference_in_changes_between_members_as_percent_of_their_mean_size": 12.4}, "PBEsol against r²SCAN+rVV10": {"on_each_member's_sign": {"agree": 7, "disagree": 0}, "on_each_pair's_order": {"agree": 17, "disagree": 0, "too_close_to_tell": 4}, "mean_difference": -0.334, "mean_absolute_difference_as_percent_of_the_mean_size": 17.7, "mean_absolute_difference_in_changes_between_members_as_percent_of_their_mean_size": 9.0}, "LDA against r²SCAN+rVV10": {"on_each_member's_sign": {"agree": 7, "disagree": 0}, "on_each_pair's_order": {"agree": 17, "disagree": 0, "too_close_to_tell": 4}, "mean_difference": -0.386, "mean_absolute_difference_as_percent_of_the_mean_size": 20.4, "mean_absolute_difference_in_changes_between_members_as_percent_of_their_mean_size": 32.6}, "HSE06 against r²SCAN+rVV10": {"on_each_member's_sign": {"agree": 7, "disagree": 0}, "on_each_pair's_order": {"agree": 16, "disagree": 0, "too_close_to_tell": 5}, "mean_difference": 0.759, "mean_absolute_difference_as_percent_of_the_mean_size": 40.2, "mean_absolute_difference_in_changes_between_members_as_percent_of_their_mean_size": 9.0}}}, {"quantity": "the barrier to uniform reversal by the layered hexagonal structure, in meV per formula unit", "methods_and_checks": ["DFT, from structures that the learned potential PET-MAD proposed. Each semilocal functional has its own relaxations, and any other method is a single point on those of r²SCAN+rVV10. A film is a bulk cell, strained from its own composition's stress-free wurtzite phase. A barrier is its top over the starting state, so it leaves out the larger climb from any lower structure on the way. Barriers have no measured values. The nearest checks against measurements follow, for r²SCAN+rVV10. The steepest slope of a uniform reversal's energy against its polarisation, in stress-free cells, against alloy films' coercive fields: 4.0 times as large on 9 values (mark 50%). This missed our marks. In clamped AlScN it's 6 times. Films switch by nuclei and moving walls. That slope's relative changes, against those of coercive fields: the changes are 39% off; 12 of 14 go the right way. This met our marks."], "members": [{"member": "-3%", "note": "Its own record lists a doubt. A force of 0.06 eV/Å is left in the top of the route by the layered hexagonal structure.", "r²SCAN+rVV10": 449.3, "r²SCAN": 440.6, "PBEsol": 421.8, "LDA": 439.8, "HSE06": 438.5}, {"member": "-2%", "r²SCAN+rVV10": 425.6, "r²SCAN": 429.5, "PBEsol": 383.9, "LDA": 386.2, "HSE06": 421.7}, {"member": "-1%", "r²SCAN+rVV10": 364.0, "r²SCAN": 371.0, "PBEsol": 321.7, "LDA": 321.2, "HSE06": 361.8}, {"member": "0%", "r²SCAN+rVV10": 307.2, "r²SCAN": 314.6, "PBEsol": 265.9, "LDA": 264.2, "HSE06": 305.1}, {"member": "1%", "r²SCAN+rVV10": 250.2, "r²SCAN": 258.9, "PBEsol": 209.9, "LDA": 206.3, "HSE06": 248.9}, {"member": "2%", "r²SCAN+rVV10": 198.6, "r²SCAN": 208.0, "PBEsol": 159.6, "LDA": 154.5, "HSE06": 198.0}, {"member": "3%", "r²SCAN+rVV10": 151.8, "r²SCAN": 161.7, "PBEsol": 114.7, "LDA": 108.6, "HSE06": 151.7}], "agreement": {"margin": 2.0, "all methods": {"on_each_member's_sign": {"agree": 7, "disagree": 0}, "on_each_pair's_order": {"agree": 21, "disagree": 0}}, "r²SCAN against r²SCAN+rVV10": {"on_each_member's_sign": {"agree": 7, "disagree": 0}, "on_each_pair's_order": {"agree": 21, "disagree": 0}, "mean_difference": 5.37, "mean_absolute_difference_as_percent_of_the_mean_size": 2.6, "mean_absolute_difference_in_changes_between_members_as_percent_of_their_mean_size": 4.7}, "PBEsol against r²SCAN+rVV10": {"on_each_member's_sign": {"agree": 7, "disagree": 0}, "on_each_pair's_order": {"agree": 21, "disagree": 0}, "mean_difference": -38.5, "mean_absolute_difference_as_percent_of_the_mean_size": 12.5, "mean_absolute_difference_in_changes_between_members_as_percent_of_their_mean_size": 3.8}, "LDA against r²SCAN+rVV10": {"on_each_member's_sign": {"agree": 7, "disagree": 0}, "on_each_pair's_order": {"agree": 21, "disagree": 0}, "mean_difference": -38.0, "mean_absolute_difference_as_percent_of_the_mean_size": 12.4, "mean_absolute_difference_in_changes_between_members_as_percent_of_their_mean_size": 7.8}, "HSE06 against r²SCAN+rVV10": {"on_each_member's_sign": {"agree": 7, "disagree": 0}, "on_each_pair's_order": {"agree": 21, "disagree": 0}, "mean_difference": -3.0, "mean_absolute_difference_as_percent_of_the_mean_size": 1.0, "mean_absolute_difference_in_changes_between_members_as_percent_of_their_mean_size": 2.7}}}, {"quantity": "the barrier on the lowest free path found, in meV per formula unit", "methods_and_checks": ["DFT, from structures that the learned potential PET-MAD proposed. Each semilocal functional has its own relaxations, and any other method is a single point on those of r²SCAN+rVV10. A film is a bulk cell, strained from its own composition's stress-free wurtzite phase. A barrier is its top over the starting state, so it leaves out the larger climb from any lower structure on the way. On a free path the rows of atoms needn't reverse in step, so its barrier depends on the cell's size. The main method is r²SCAN+rVV10. The other methods have only the saddle that is highest in the main one. Barriers have no measured values. The nearest checks against measurements follow, for r²SCAN+rVV10. The steepest slope of a uniform reversal's energy against its polarisation, in stress-free cells, against alloy films' coercive fields: 4.0 times as large on 9 values (mark 50%). This missed our marks. In clamped AlScN it's 6 times. Films switch by nuclei and moving walls. That slope's relative changes, against those of coercive fields: the changes are 39% off; 12 of 14 go the right way. This met our marks."], "members": [{"member": "-3%", "r²SCAN+rVV10": 37.1, "r²SCAN": 33.8, "PBEsol": 39.7, "LDA": 40.7, "HSE06": 33.0}, {"member": "-2%", "r²SCAN+rVV10": 37.6, "r²SCAN": 36.8, "PBEsol": 35.8, "LDA": 36.9, "HSE06": 34.4}, {"member": "-1%", "r²SCAN+rVV10": 26.3, "r²SCAN": 23.6, "PBEsol": 29.4, "LDA": 30.2, "HSE06": 21.1}, {"member": "0%", "r²SCAN+rVV10": 32.9, "r²SCAN": 28.0, "PBEsol": 34.3, "LDA": 38.1, "HSE06": 25.6}, {"member": "1%", "r²SCAN+rVV10": 41.4, "r²SCAN": 40.2, "PBEsol": 39.2, "LDA": 39.2, "HSE06": 40.1}, {"member": "2%", "r²SCAN+rVV10": 38.2, "r²SCAN": 37.6, "PBEsol": 35.2, "LDA": 34.7, "HSE06": 37.3}, {"member": "3%", "r²SCAN+rVV10": 34.3, "r²SCAN": 34.3, "PBEsol": 30.4, "LDA": 29.5, "HSE06": 33.8}], "agreement": {"margin": 2.0, "all methods": {"on_each_member's_sign": {"agree": 7, "disagree": 0}, "on_each_pair's_order": {"agree": 10, "disagree": 5, "too_close_to_tell": 6}}, "r²SCAN against r²SCAN+rVV10": {"on_each_member's_sign": {"agree": 7, "disagree": 0}, "on_each_pair's_order": {"agree": 16, "disagree": 0, "too_close_to_tell": 5}, "mean_difference": -1.93, "mean_absolute_difference_as_percent_of_the_mean_size": 5.4, "mean_absolute_difference_in_changes_between_members_as_percent_of_their_mean_size": 37.2}, "PBEsol against r²SCAN+rVV10": {"on_each_member's_sign": {"agree": 7, "disagree": 0}, "on_each_pair's_order": {"agree": 13, "disagree": 0, "too_close_to_tell": 8}, "mean_difference": -0.543, "mean_absolute_difference_as_percent_of_the_mean_size": 7.3, "mean_absolute_difference_in_changes_between_members_as_percent_of_their_mean_size": 60.5}, "LDA against r²SCAN+rVV10": {"on_each_member's_sign": {"agree": 7, "disagree": 0}, "on_each_pair's_order": {"agree": 12, "disagree": 1, "too_close_to_tell": 8}, "mean_difference": 0.214, "mean_absolute_difference_as_percent_of_the_mean_size": 9.6, "mean_absolute_difference_in_changes_between_members_as_percent_of_their_mean_size": 85.5}, "HSE06 against r²SCAN+rVV10": {"on_each_member's_sign": {"agree": 7, "disagree": 0}, "on_each_pair's_order": {"agree": 15, "disagree": 0, "too_close_to_tell": 6}, "mean_difference": -3.21, "mean_absolute_difference_as_percent_of_the_mean_size": 9.1, "mean_absolute_difference_in_changes_between_members_as_percent_of_their_mean_size": 53.7}}}, {"quantity": "the polarisation that reverses by the layered hexagonal structure, in μC/cm²", "methods_and_checks": ["DFT, from structures that the learned potential PET-MAD proposed. Each semilocal functional has its own relaxations, and any other method is a single point on those of r²SCAN+rVV10. A film is a bulk cell, strained from its own composition's stress-free wurtzite phase. The nearest checks against measurements follow, for r²SCAN+rVV10. The polarisation, against the remanent one of AlScN, AlBN, AlYN, AlGdN, GaScN and ZnMgO films: 7% off on 15 values (mark 10%); the changes are 37% off; 6 of 6 go the right way. This met our marks."], "members": [{"member": "-3%", "r²SCAN+rVV10": 128.3, "r²SCAN": 127.9, "PBEsol": 127.6, "LDA": 129.4}, {"member": "-2%", "r²SCAN+rVV10": 122.6, "r²SCAN": 122.4, "PBEsol": 121.9, "LDA": 123.3}, {"member": "-1%", "r²SCAN+rVV10": 116.9, "r²SCAN": 116.8, "PBEsol": 116.0, "LDA": 117.1}, {"member": "0%", "r²SCAN+rVV10": 111.1, "r²SCAN": 111.2, "PBEsol": 109.9, "LDA": 110.8}, {"member": "1%", "r²SCAN+rVV10": 105.3, "r²SCAN": 105.6, "PBEsol": 103.8, "LDA": 104.3}, {"member": "2%", "r²SCAN+rVV10": 99.6, "r²SCAN": 100.1, "PBEsol": 97.5, "LDA": 97.7}, {"member": "3%", "r²SCAN+rVV10": 93.7, "r²SCAN": 94.5, "PBEsol": 90.9, "LDA": 90.7}], "agreement": {"margin": 0.3, "all methods": {"on_each_member's_sign": {"agree": 7, "disagree": 0}, "on_each_pair's_order": {"agree": 21, "disagree": 0}}, "r²SCAN against r²SCAN+rVV10": {"on_each_member's_sign": {"agree": 7, "disagree": 0}, "on_each_pair's_order": {"agree": 21, "disagree": 0}, "mean_difference": 0.143, "mean_absolute_difference_as_percent_of_the_mean_size": 0.3, "mean_absolute_difference_in_changes_between_members_as_percent_of_their_mean_size": 3.3}, "PBEsol against r²SCAN+rVV10": {"on_each_member's_sign": {"agree": 7, "disagree": 0}, "on_each_pair's_order": {"agree": 21, "disagree": 0}, "mean_difference": -1.41, "mean_absolute_difference_as_percent_of_the_mean_size": 1.3, "mean_absolute_difference_in_changes_between_members_as_percent_of_their_mean_size": 6.0}, "LDA against r²SCAN+rVV10": {"on_each_member's_sign": {"agree": 7, "disagree": 0}, "on_each_pair's_order": {"agree": 21, "disagree": 0}, "mean_difference": -0.6, "mean_absolute_difference_as_percent_of_the_mean_size": 1.1, "mean_absolute_difference_in_changes_between_members_as_percent_of_their_mean_size": 11.6}}}]}